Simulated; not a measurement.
{"formula": "TlYSnBr6", "space_group": "P-31c", "property": "relaxed structure and formation energy", "method": {"name": "r²SCAN+rVV10", "program": "our DFT code"}, "notes": ["A learned potential took the relaxation's first steps, and DFT finished it. No distortion of lower symmetry was looked for, except any that an order of spins or orbitals brings, so the crystal may be unstable against one.", "The values with spin–orbit coupling rest on a further run, with no atom moved. All the others leave it out. In our tests on six compounds, our DFT code and VASP differed by 0.01 eV per atom on average in the coupling's effect on the formation energy.", "The hull is built from a list of measured and predicted phases of these elements, in the same method. Most of those were relaxed by a learned potential and then loosely by DFT, which in a few left the potential's cell as it was.", "In our tests the cohesive energies of 22 transition metals missed by 0.4 eV per atom on average, and a compound carries its elements' errors in proportion.", "Without spin–orbit coupling, which lowers free atoms of Tl, Pb, Bi and Po, the cohesive energy is too high.", "Our list of phases has no other structure of this formula, so none was compared.", "The gap of a halide in r²SCAN+rVV10 is typically 25 to 35% too narrow, by our tests.", "With spin–orbit coupling a gap in r²SCAN+rVV10 is usually too narrow, so it needn't be nearer the real one than the gap without."], "values": {"formation_energy_eV_per_atom": -1.418, "energy_above_hull_meV_per_atom": 38, "cohesive_energy_eV_per_atom": 3.53, "band_gap_eV": 3.36, "gap_is_direct": false, "least_direct_gap_eV": 3.39, "density_g_per_cm3": 4.52, "volume_Å3_per_atom": 36.43, "magnetic_order": "none", "formation_energy_with_spin_orbit_eV_per_atom": -1.392, "band_gap_with_spin_orbit_eV": 3.07, "least_direct_gap_with_spin_orbit_eV": 3.16, "dimensions_of_bonding": 3, "is_polar": false, "nearest_neighbours_Å": {"Y–Br": 2.8, "Sn–Br": 2.96, "Tl–Br": 3.27}, "neighbours": {"Tl": "6 Br at 3.27 Å [TlBr₆ octahedron, angles 86 to 94°]", "Y": "6 Br at 2.80 Å [YBr₆ octahedron, angles 86 to 96°]", "Sn": "6 Br at 2.96 Å [SnBr₆ octahedron, angles 80 to 96°]", "Br": "1 Y at 2.80 Å, 1 Sn at 2.96 Å and 1 Tl at 3.27 Å"}, "lowest_mixture_of_other_formulas": [{"formula": "TlSn2Br5", "space_group": "I4/mcm", "share_of_atoms": 0.444, "formation_energy_eV_per_atom": -0.884, "structure_is_from": "the Materials Project"}, {"formula": "YBr3", "space_group": "C2/m", "share_of_atoms": 0.333, "formation_energy_eV_per_atom": -2.13, "structure_is_from": "the Materials Project"}, {"formula": "Tl2YBr5", "space_group": "Pnma", "share_of_atoms": 0.222, "formation_energy_eV_per_atom": -1.586, "structure_is_by_analogy": true}], "energy_above_that_mixture_meV_per_atom": 38}, "structure": {"cell": {"a": 7.487, "c": 13.507}, "sites": [["Tl", "2b", 0, 0, 0], ["Y", "2c", "1/3", "2/3", 0.25], ["Sn", "2d", "2/3", "1/3", 0.25], ["Br", "12i", 0.0169, 0.3767, 0.1295]], "relaxed_in": "r²SCAN+rVV10", "before_relaxation": {"source": "a calculated one from the Alexandria database", "space_group": "P-31c", "cell": {"a": 7.572, "c": 14.313}, "sites": [["Tl", "2b", 0, 0, 0], ["Y", "2c", "1/3", "2/3", 0.25], ["Sn", "2d", "2/3", "1/3", 0.25], ["Br", "12i", 0.0182, 0.3753, 0.1358]]}}, "notes_on_the_results": {"notes": ["Through its 6 Br, Tl shares corners with 6 Y and 6 Sn. Through its 6 Br, Y shares edges with 3 Sn, and corners with 6 Tl. Through its 6 Br, Sn shares edges with 3 Y, and corners with 6 Tl.", "The formation energy is relative to hcp Tl, hcp Y (ferromagnetic in r²SCAN+rVV10, unlike the real metal; the moments lower that metal by about 40 meV per Y atom), grey Sn and solid Br₂.", "No moments survive from a start with parallel spins.", "The band gap is indirect, from Γ to a point near k = (0.36, 0.27, 0.1). The least direct gap lies at Γ. Here k is in the reciprocal axes of the conventional cell."], "on_the_method": {"known_error": "On compounds with a large volume per atom in our tests, it missed measured formation enthalpies by 0.06 eV per atom and volumes by 1.7% on average. Its competing phases and elements may have used any of our builds. Put on one zero, their energies agreed within 0.13 meV per atom in nine of ten, but about one magnetic run in fifty ended in another state."}}, "run_times": {"relaxation_and_ground_state": ["The learned potential PET-MAD, first guess at the structure, which DFT may not use (18 atoms): 12 s on 4 vCPUs (AMD EPYC).", "Our DFT code, r²SCAN+rVV10 single point, 2 runs (18 atoms): 11 s (12 k-points) and 30 s (18 k-points, spin-polarised) on 4 vCPUs (Intel Xeon).", "Our DFT code, r²SCAN+rVV10 relaxation, 2 runs (18 atoms): 7 s (18 k-points, 7 steps) and 7 s (75 k-points, 2 steps) on 16 vCPUs (AMD EPYC).", "Our DFT code, r²SCAN+rVV10 single point with band energies, 3 runs (18 atoms, 18 k-points): from 8 s (bands at 27 k-points) to 18 s (bands at 29 k-points) on 16 vCPUs, summing to 36 s.", "Our DFT code, r²SCAN+rVV10+SOC single point with band energies, 2 runs (18 atoms, 12 k-points): 12 s (bands at 7 k-points) and 18 s (with a search for the band edges over many further k-points) on 16 vCPUs.", "Together these used 25 vCPU-minutes."]}}